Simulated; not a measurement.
{"formula": "Cu3CrS4", "space_group": "P-43m", "property": "magnetic ground state among collinear orders", "method": {"name": "r²SCAN", "program": "dft", "known_error": "On metals of V to Ni other than oxides and halides in our tests, it told rightly whether a magnet has a net moment or is an antiferromagnet in 82 of 96, made strong magnets' net moments 14% too large on average, and gave moments to 13 of 22 that have no magnetic order. Its competing phases and elements may have used one too. Put on one zero, their energies agreed within 0.13 meV per atom in nine of ten, but about one magnetic run in fifty ended in another state."}, "notes": ["The moments are spins alone, and a site's is that within a sphere whose radius is about 0.4 of its atom's shortest bond.", "The polarisation is averaged over about 0.1 eV.", "Without a U, r²SCAN can turn an insulating sulfide or selenide with moments into a metal, as r²SCAN did GaV₄S₈ in our tests, though most such metals had no gap in HSE06 either.", "r²SCAN can give a metal moments that are too large, or that the real one lacks, and can choose the wrong order."], "caution": "Some of these results are doubtful; see the notes after them.", "structure": {"cell": {"a": 5.382}, "sites": [["Cu", "3c", 0, 0.5, 0.5], ["Cr", "1b", 0.5, 0.5, 0.5], ["S", "4e", 0.2655, 0.2655, 0.2655]], "relaxed_in": "r²SCAN", "starting_structure": "a calculated one, made by putting other elements into a structure from the Materials Project or the Crystallography Open Database and relaxing it with the learned potential PET-OMat"}, "values": {"magnetic_order": "ferromagnetic", "kind_of_order_is_decided_in_this_method": true, "net_moment_μB_per_formula_unit": 1.0, "magnetisation_T": 0.075, "site_moments_μB": {"Cu": -0.07, "Cr": 1.35, "S": -0.05}, "spin_polarisation_at_fermi_level_percent": 100, "whole_band_gap_of_the_insulating_spin_eV": 1.63, "list_of_orders": [{"order": "parallel spins", "energy_meV_per_magnetic_atom": 0}, {"order": "spins opposed in 1/6 of the Cr–Cr pairs at 5.38 Å", "energy_meV_per_magnetic_atom": 19.5}, {"order": "spins opposed in 1/3 of the Cr–Cr pairs at 5.38 Å", "energy_meV_per_magnetic_atom": 35}, {"order": "spins opposed in 2/3 of the Cr–Cr pairs at 5.38 Å", "energy_meV_per_magnetic_atom": 80}, {"order": "spins opposed in all of the Cr–Cr pairs at 5.38 Å", "energy_meV_per_magnetic_atom": 117}]}, "ground_state": {"method": "r²SCAN", "program": "dft", "energy_above_hull_meV_per_atom": 46}, "notes_on_the_results": {"notes": ["By their coarse meshes of k-points, the list's energies can be several meV off.", "This is the lowest state found from 13 collinear starts. The list's distances and energies, per Cr, are from rougher runs with fewer k-points, on the structure relaxed from parallel spins. With the two compared states relaxed and with the full k-points, the best other state of short period lies 29 meV per Cr higher. An order that turns over less often, as with two layers up and two down, lies closer to parallel spins, at +19.0 meV per Cr with the full k-points, but isn't counted as the best other state. The list leaves out the state without moments, which lies at +458.", "It is a half-metal, with its gap in the minority spin."]}}